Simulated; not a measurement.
{"formula": "NbPd3Al2", "space_group": "P4/mmm", "property": "optical response and colour of a metal", "method": {"name": "r²SCAN", "program": "dft", "known_error": "In our tests on 21 metals, its reflectance near 633 nm missed the measured one by 4 percentage points in the median, but by 19 to 28 in copper, TiN and AuAl₂, and in an earlier test by 38 in VN."}, "notes": ["The spectrum is that of independent particles, without local fields or spin–orbit coupling. The free electrons' damping isn't calculated, but taken as 0.1 eV. The transitions between bands are smeared by 0.1 eV, and their lifetimes, which would smooth peaks and dips, are left out.", "A reflectance is a flat surface's at normal incidence, and the colour is that of its mirror reflection in daylight. They and ε are means over polarisations. The film is free-standing and has that mean ε, and the sunlight is AM1.5G. The sphere is far smaller than the wavelength, and a value for a range is a mean over photon energy. The dip is the lowest clear local minimum from 390 to 750 nm, and its place is only rough.", "The lowest plasmon is taken as the first energy at which ε₁ rises through zero with an ε₂ under 2, or under 5 if that zero is sharp. The strongest peak of energy loss can lie far higher. Over 8 eV ε₁ often grazes zero, so the plasmon can be many eV wide, and another zero could have counted. Its energy hasn't been tested against measurement."], "values": {"unscreened_plasma_energy_of_free_electrons_eV": 6.42, "least_unscreened_plasma_energy_over_polarisations_eV": 5.51, "polarisation_of_plasmon_and_onset": "across c", "lowest_plasmon_eV": 16.84, "interband_onset_eV": null, "reflectance_percent": {"450 nm": 44, "550 nm": 45, "633 nm": 60, "650 nm": 61}, "permittivity_at_633_nm": {"ε1": -6.7, "ε2": 11}, "dip_in_reflectance": {"wavelength_nm": 480, "reflectance_percent": 39}, "interband_ε2": {"0.5 eV": 48, "0.75 eV": 30, "1 eV": 19, "1.25 eV": 16, "1.5 eV": 13, "2 eV": 9.6, "3 eV": 9.5, "5 eV": 9.2}, "plasmonic_quality_−ε1/ε2_at_633_nm": 0.63, "colour_CIELAB": {"L*": 74, "a*": 10, "b*": 6, "C*": 12}, "sunlight_absorbed_by_an_opaque_piece_percent": 35, "daylight_through_a_10_nm_film_percent": 42, "width_of_hyperbolic_range_eV": 0.0, "absorption_of_a_small_sphere_in_water_um2_per_um3": {"400 to 700 nm": 23, "700 to 1350 nm": 5.3}, "mean_interband_ε2_from_800_to_2500_nm": 23}, "structure": {"cell": {"a": 2.931, "c": 10.347}, "sites": [["Nb", "1a", 0, 0, 0], ["Pd", "1d", 0.5, 0.5, 0.5], ["Pd", "2h", 0.5, 0.5, 0.1941], ["Al", "2g", 0, 0, 0.3429]], "relaxed_in": "r²SCAN", "starting_structure": "a calculated one from the Alexandria database"}, "ground_state": {"method": "r²SCAN", "program": "dft", "energy_above_hull_meV_per_atom": 35, "magnetic_order": "none"}, "notes_on_the_results": {"notes": ["The free electrons' plasma energy is 6.42 eV (6.8 across c and 5.5 along c). The plasmon is given for light polarised across c, where the crystal conducts best. That polarisation's ε₁ first rises through zero at 2.43 eV, but with an ε₂ of 9.0 that is too damped to count as a plasmon. The lowest zero that is sharp, or has little loss, is the plasmon at 16.84 eV.", "Up to 8 eV, the mean ε₂ of the transitions between bands has a local peak of 12 at 3.9 eV. For light polarised across c, the ε₂ of the transitions between bands is already over 1 at 0.3 eV, the lowest energy that is looked at, so no onset is given. A clear window, in which it stays under 1 just above the plasmon, is looked for only where the plasmon lies under 5 eV.", "Between 0.5 and 5 eV, a small sphere of it in water absorbs with its most prominent peak at 2.20 eV, where its cross-section for each volume is 27 μm² per μm³ and ε is −2.4 + 8.4i for the polarisation that absorbs most. By 5 eV that cross-section has risen further, to 54. The sphere's plasmon needs ε₁ near −3.5 and a small ε₂.", "From 4.49 eV to 5.28 eV, ε₁ is negative for one polarisation and positive for another, and that is the widest of several such stretches. But to count as hyperbolic it has to be larger in size than ε₂ in both, and no such range is 0.05 eV wide. Within that stretch it comes nearest at 4.85 eV, where ε is −2.0 + 10i across c and 1.7 + 9.0i along c."]}, "run_times": {"this_property": ["r²SCAN single point with independent-particle optics (6 atoms, 726 k-points, 363-point k-mesh for the optics, 87 bands, k·p interpolation between the k-points): 44 s on 4 vCPUs (AMD EPYC)."]}}